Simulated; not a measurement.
{"formula": "EuMgZnN2", "space_group": "P3m1", "property": "relaxed structure and formation energy", "method": {"name": "r²SCAN", "program": "dft", "known_error": "On compounds other than oxides and halides in our tests, it missed measured formation enthalpies by 0.06 eV per atom and volumes by 1.6% on average. Its competing phases and elements may have used any of our builds. Put on one zero, their energies agreed within 0.13 meV per atom in nine of ten, but about one magnetic run in fifty ended in another state."}, "notes": ["A learned potential took the relaxation's first steps, and DFT finished it. No distortion of lower symmetry was looked for, except any that an order of spins or orbitals brings, so the crystal may be unstable against one.", "The hull is built from a list of measured and predicted phases of these elements, in the same method. Most of those were relaxed by a learned potential and then loosely by DFT, which in a few left the potential's cell as it was.", "A label such as N1 counts that element's sites, in the structure's order.", "Our list of phases has no other structure of this formula, so none was compared.", "r²SCAN can make the volume of a compound of divalent Eu 5% too small.", "r²SCAN can choose the wrong magnetic order in a metal."], "caution": "Some of these results are doubtful; see the notes after them.", "values": {"formation_energy_eV_per_atom": -0.721, "energy_above_hull_meV_per_atom": 75, "cohesive_energy_eV_per_atom": 3.71, "band_gap_eV": 0.0, "states_at_fermi_level_per_eV_per_atom": 0.24, "unenhanced_sommerfeld_coefficient_mJ_per_K2_per_mol_of_atoms": 0.56, "density_g_per_cm3": 6.67, "volume_Å3_per_atom": 13.44, "magnetic_order": "ferromagnetic", "kind_of_order_is_decided_in_this_method": false, "net_moment_μB_per_formula_unit": 7.0, "dimensions_of_bonding": 3, "is_polar": true, "nearest_neighbours_Å": {"Mg–N": 2.12, "Zn–N": 2.12, "Eu–N": 2.63}, "neighbours": {"Eu": "6 N (3 at 2.63 and 3 at 2.69 Å), 3 Zn at 3.02 Å, 3 Mg at 3.11 Å and 6 Eu at 3.54 Å [EuN₆ octahedron, angles 82 to 97°]", "Mg": "4 N (3 at 2.12 and 1 at 2.19 Å), 3 Zn at 2.61 Å and 3 Eu at 3.11 Å [MgN₄ tetrahedron, angles 106 to 113°]", "Zn": "4 N (3 at 2.12 and 1 at 2.21 Å), 3 Mg at 2.61 Å and 3 Eu at 3.02 Å [ZnN₄ tetrahedron, angles 105 to 113°]", "N1": "3 Zn at 2.12 Å, 1 Mg at 2.19 Å and 3 Eu at 2.63 Å", "N2": "3 Mg at 2.12 Å, 1 Zn at 2.21 Å and 3 Eu at 2.69 Å"}, "shortest_distances_of_other_pairs_Å": {"Mg–Mg": 3.54, "Zn–Zn": 3.54}, "lowest_mixture_of_other_formulas": [{"formula": "Eu2ZnN2", "space_group": "I4/mmm", "share_of_atoms": 0.5, "formation_energy_eV_per_atom": -0.919, "structure_is_by_analogy": true}, {"formula": "Mg2ZnN2", "space_group": "I4/mmm", "share_of_atoms": 0.5, "formation_energy_eV_per_atom": -0.673, "structure_is_from": "our own calculations"}], "energy_above_that_mixture_meV_per_atom": 75}, "structure": {"cell": {"a": 3.537, "c": 6.199}, "sites": [["Eu", "1a", 0, 0, 0], ["Mg", "1b", "1/3", "2/3", 0.3777], ["Zn", "1c", "2/3", "1/3", 0.6407], ["N", "1b", "1/3", "2/3", 0.7317], ["N", "1c", "2/3", "1/3", 0.2836]], "relaxed_in": "r²SCAN", "before_relaxation": {"source": "a calculated one from the Open Quantum Materials Database", "space_group": "P3m1", "cell": {"a": 3.524, "c": 6.116}, "sites": [["Eu", "1a", 0, 0, 0], ["Mg", "1b", "1/3", "2/3", 0.3776], ["Zn", "1c", "2/3", "1/3", 0.6464], ["N", "1b", "1/3", "2/3", 0.7424], ["N", "1c", "2/3", "1/3", 0.2797]]}}, "notes_on_the_results": {"notes": ["The states at the Fermi level are averaged over about 0.1 eV. Its bands overlap so little that this average may be what gives it most of them, so they and the Sommerfeld coefficient are only rough.", "Through its 6 N, Eu shares edges with 6 Eu, 3 Mg and 3 Zn, and corners with 6 Mg and 6 Zn. Through its 4 N, Mg shares edges with 3 Eu and 3 Zn, and corners with 6 Eu and 6 Mg (Mg–N–Mg 113°). Through its 4 N, Zn shares edges with 3 Eu and 3 Mg, and corners with 6 Eu and 6 Zn (Zn–N–Zn 113°).", "The formation energy is relative to distorted bcc Eu (antiferromagnetic in r²SCAN), hcp Mg, hcp Zn and N₂ molecules.", "The magnetic order is undecided, since the lowest states are too close to rank with confidence.", "It has no gap, as the valence and conduction bands overlap, by at least 0.20 eV. r²SCAN puts europium's filled 4f states too high, which often closes a gap, and then makes its magnetic order unreliable. In that functional the crystal's electrons nearly fill whole bands, so the real one may well be a semiconductor."]}, "run_times": {"relaxation_and_ground_state": ["The learned potential PET-OMat, first guess at the structure, which DFT may not use (5 atoms): 9 s on 4 vCPUs (AMD EPYC).", "r²SCAN single point, 4 runs (spin-polarised): from 12 s (5 atoms, 196 k-points) to 43 s (5 atoms, 1,536 k-points) on 4 vCPUs (Intel Xeon), summing to 96 s.", "r²SCAN single point, 6 runs (spin-polarised): from 9 s (10 atoms, 288 k-points, light settings) to 20 s (20 atoms, 144 k-points, light settings) on 16 vCPUs, summing to 85 s.", "r²SCAN relaxation (5 atoms, 648 k-points, spin-polarised, 6 steps): 13 s on 16 vCPUs (Intel Xeon).", "r²SCAN single point with band energies, 3 runs (5 atoms, 1,536 k-points, spin-polarised): from 9 s (bands at 348 k-points) to 31 s (bands at 678 k-points) on 16 vCPUs, summing to 63 s.", "r²SCAN single point with band energies (5 atoms, 1,536 k-points, bands at 4 k-points, spin-polarised): 30 s on 4 vCPUs (Intel Xeon).", "Together these used 52 vCPU-minutes."]}}